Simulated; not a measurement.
{"formula": "Zn3Sb4O6F6", "space_group": "I-43m", "property": "surface energy and band edges", "of": {"face": "(1 1 0)", "terminations": ["F (out of O2F2), with Zn2F2 at 1.44 Å beneath it as cut", "Sb, with O2F (out of O2F2) at 0.41 Å and ZnSb2O2 at 1.86 Å beneath it as cut"]}, "method": {"name": "r²SCAN on a slab, with HSE06 for the band edges that are marked so", "program": "dft", "known_error": "In our tests on ten faces, ionisation energies were on average 0.4 eV off in HSE06 and 0.8 in r²SCAN, and up to 1.1 and 1.7 too low (MgO), and seven faces' affinities 0.3 and 0.4 eV off on average, and up to 0.9 and 1.2; the surface energy is untested."}, "notes": ["The cut isn't flat, but goes round some atoms.", "The cut breaks 4.2 Zn–F (2.04 Å) and 4.2 Zn–O (2.04 Å) bonds per nm², for the two new faces together.", "The slab's two sides differ, so its energy and stress are their means, and any pair of numbers is in the order of the terminations.", "The slab is bare and stoichiometric. A learned potential (PET-OMat) chose its cut and starting positions, from which r²SCAN relaxed it, with its middle held. A reconstruction may have been missed.", "The values leave out spin–orbit coupling.", "The remaining notes are on the crystal's structure and ground state.", "The gap in r²SCAN is typically 20 to 30% too narrow, by our tests."], "caution": "Some of these results are doubtful; see the notes after them.", "structure": {"cell": {"a": 8.167}, "sites": [["Zn", "6b", 0, 0.5, 0.5], ["Sb", "8c", 0.1608, 0.1608, 0.1608], ["O", "12e", 0.2498, 0, 0], ["F", "12d", 0.25, 0.5, 0]], "relaxed_in": "r²SCAN", "starting_structure": "a measured one from the Crystallography Open Database", "slab": {"atoms": 57, "thickness_A": 17.3, "surface_cell": {"a": 7.07, "b": 7.07, "gamma": 109.5}}}, "values": {"mean_surface_energy_J_per_m2": 0.56, "ionisation_energy_eV": [7.62, 6.38], "electron_affinity_eV": [4.09, 2.84], "ionisation_energy_hse06_eV": [8.38, 7.14], "electron_affinity_hse06_eV": [3.82, 2.57], "mean_tensile_surface_stress_averaged_over_directions_N_per_m": 0.5, "outer_atoms_move_out_from_slab_middle_A": [{"F": -0.49}, {"Sb": -0.02}]}, "ground_state": {"method": "r²SCAN", "program": "dft", "energy_above_hull_meV_per_atom": 0, "magnetic_order": "none"}, "notes_on_the_results": {"notes": ["Relaxed in a learned potential, the crystal itself gains a little by distorting, which may have lowered this surface energy by up to 0.04 J/m²."]}, "run_times": {"this_property": ["The learned potential PET-OMat, first guess at the structure, which DFT may not use (19 atoms): 9 s on 4 vCPUs (Intel Xeon).", "The learned potential PET-OMat, screening and relaxations of candidate slabs, 4 runs: from 1.7 min (at most 128 atoms, 1 face) to 6.4 min (at most 128 atoms, 7 faces) on 16 vCPUs, summing to 14 min.", "r²SCAN relaxation in a fixed cell, 6 runs (cell with vacuum): from 27 s (57 atoms, 4 k-points, 7 steps) to 1.9 min (57 atoms, 9 k-points, 15 steps) on 16 vCPUs (AMD EPYC), summing to 6.6 min.", "r²SCAN single point, 12 runs: from 17 s (38 atoms, 9 k-points, cell with vacuum) to 6.6 min (114 atoms, 28 k-points, cell with vacuum) on 16 vCPUs (AMD EPYC), summing to 16 min.", "r²SCAN single point, 5 runs: from 7 s (19 atoms, 54 k-points) to 46 s (57 atoms, 4 k-points, cell with vacuum) on 4 vCPUs (AMD EPYC), summing to 2.3 min.", "r²SCAN single point with band energies, 3 runs (cell with vacuum): from 53 s (57 atoms, 9 k-points, bands at 20 k-points) to 3.9 min (114 atoms, 6 k-points, bands at 17 k-points) on 16 vCPUs (AMD EPYC), summing to 5.8 min.", "r²SCAN single point with band energies (19 atoms, 3×3×3 k-mesh, bands at 1 k-point): 9 s on 4 vCPUs (AMD EPYC).", "HSE06 single point with band energies (19 atoms, 3×3×3 k-mesh, bands at 1 k-point): 15 s on 16 vCPUs (AMD EPYC).", "HSE06 single point, 3 runs (cell with vacuum): from 38 s (38 atoms, 4 k-points) to 99 s (76 atoms, 2 k-points) on 16 vCPUs (AMD EPYC), summing to 3.4 min.", "Together these used 13 vCPU-hours.", "These runs were for 4 cuts of its faces together."]}}